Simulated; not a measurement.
{"formula": "Ga2ZrF6", "space_group": "C2/m", "property": "relaxed structure and formation energy", "method": {"name": "r²SCAN+rVV10", "program": "dft", "known_error": "On layered crystals in our tests, it missed measured formation enthalpies by 0.08 eV per atom and volumes by 1.9% on average; but in 131 F-rich crystals, r²SCAN+rVV10, mostly without a U, made every volume smaller than the measured one, by 6% on average. Its competing phases and elements may have used any of our builds. Put on one zero, their energies agreed within 0.13 meV per atom in nine of ten, but about one magnetic run in fifty ended in another state."}, "notes": ["A learned potential took the relaxation's first steps, and DFT finished it. No distortion of lower symmetry was looked for, except any that an order of spins or orbitals brings, so the crystal may be unstable against one.", "The hull is built from a list of measured and predicted phases of these elements, in the same method. Most of those were relaxed by a learned potential and then loosely by DFT, which in a few left the potential's cell as it was.", "In our tests the cohesive energies of 22 transition metals missed by 0.4 eV per atom on average, and a compound carries its elements' errors in proportion.", "A label such as F1 counts that element's sites, in the structure's order.", "Our list of phases has no other structure of this formula, so none was compared.", "The gap of a halide in r²SCAN+rVV10 is typically 25 to 35% too narrow, by our tests."], "structure": {"cell": {"a": 9.456, "b": 5.629, "c": 5.795, "beta": 89.65}, "sites": [["Ga", "4i", 0.342, 0, 0.4289], ["Zr", "2a", 0, 0, 0], ["F", "4i", 0.135, 0, 0.2667], ["F", "8j", 0.1139, 0.2543, 0.8385]], "relaxed_in": "r²SCAN+rVV10", "before_relaxation": {"source": "a calculated one from the Alexandria database", "space_group": "C2/m", "cell": {"a": 10.04, "b": 5.886, "c": 6.163, "beta": 90.11}, "sites": [["Ga", "4i", 0.3382, 0, 0.4098], ["Zr", "2a", 0, 0, 0], ["F", "4i", 0.1457, 0, 0.2323], ["F", "8j", 0.0994, 0.2454, 0.83]]}}, "values": {"formation_energy_eV_per_atom": -2.966, "energy_above_hull_meV_per_atom": 177, "cohesive_energy_eV_per_atom": 4.9, "band_gap_eV": 2.27, "gap_is_direct": false, "least_direct_gap_eV": 2.57, "density_g_per_cm3": 3.71, "volume_Å3_per_atom": 17.14, "magnetic_order": "none", "dimensions_of_bonding": 2, "is_polar": false, "nearest_neighbours_Å": {"Zr–F": 2.01, "Ga–F": 2.12}, "neighbours": {"Ga": "3 F (2 at 2.12 and 1 at 2.18 Å) [GaF₃ trigonal pyramid]", "Zr": "6 F (2 at 2.01 and 4 at 2.02 Å) [ZrF₆ octahedron]", "F1": "1 Zr at 2.01 Å and 1 Ga at 2.18 Å (Zr–F–Ga 155°)", "F2": "1 Zr at 2.02 Å and 1 Ga at 2.12 Å (Zr–F–Ga 155°)"}, "shortest_distances_of_other_pairs_Å": {"Ga–Ga": 3.1}, "lowest_mixture_of_other_formulas": [{"formula": "ZrF4", "space_group": "P2_1/c", "share_of_atoms": 0.556, "formation_energy_eV_per_atom": -4.088, "structure_is_from": "the Materials Project"}, {"formula": "GaF3", "space_group": "R-3c", "share_of_atoms": 0.296, "formation_energy_eV_per_atom": -2.944, "structure_is_from": "the Materials Project"}, {"formula": "Ga", "share_of_atoms": 0.148}], "energy_above_that_mixture_meV_per_atom": 177}, "notes_on_the_results": {"notes": ["Through its 3 F, Ga shares corners with 3 Zr. Through its 6 F, Zr shares corners with 6 Ga.", "The strongest bonds, judged by their lengths, form layers, and the shortest contact between those is Ga–Ga at 3.10 Å.", "The formation energy is relative to α-Ga, ω-Zr (lower in r²SCAN+rVV10 than its usual form) and F₂ molecules.", "No moments survive from a start with parallel spins.", "The band gap is indirect, from Γ to a point near k = (0, 0.6, 0). The least direct gap lies at Γ. Here k is in the reciprocal axes of the conventional cell."]}, "run_times": {"relaxation_and_ground_state": ["The learned potential PET-MAD, first guess at the structure, which DFT may not use (9 atoms): 16 s on 4 vCPUs (AMD EPYC).", "r²SCAN+rVV10 single point (9 atoms, 48 k-points, spin-polarised): 8 s on 4 vCPUs (AMD EPYC).", "r²SCAN+rVV10 relaxation, 2 runs (9 atoms): 19 s (60 k-points, 8 steps) and 23 s (48 k-points, 10 steps) on 4 vCPUs (AMD EPYC).", "r²SCAN+rVV10 relaxation (9 atoms, 240 k-points, 2 steps): 9 s on 16 vCPUs (AMD EPYC).", "r²SCAN+rVV10 single point with band energies (9 atoms, 60 k-points, bands at 129 k-points): 7 s on 16 vCPUs (AMD EPYC).", "r²SCAN+rVV10 single point with band energies, 2 runs (9 atoms, 60 k-points): 10 s (bands at 14 k-points) and 10 s (bands at 15 k-points) on 4 vCPUs (AMD EPYC).", "Together these used 10 vCPU-minutes."]}}